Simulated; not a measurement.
{"formula": "C7H10I2N2OSe", "space_group": "P-1", "property": "effective masses", "method": {"name": "r²SCAN+rVV10 without spin–orbit coupling or phonons, as the bare bands' conductivity masses, averaged over each edge's carriers at 300 K", "program": "The DFT code and BoltzTraP2 26.3.1"}, "notes": ["A carrier's mass is the harmonic mean over directions.", "The distance to the next band is the least at one k-point, among the states within 0.1 eV of the edge.", "Spin–orbit coupling on its heavy atoms can change the masses markedly.", "Values are capped at 50 mₑ. A heavier mass is only rough, and the interpolation's noise can make it far too light.", "Coordinates of k are in the reciprocal axes of the conventional cell.", "The remaining notes are on the crystal's structure and ground state.", "In a crystal of molecules, the gap in r²SCAN+rVV10 was typically 35 to 45% narrower than by G₀W₀ in our tests.", "With spin–orbit coupling a gap in r²SCAN+rVV10 is usually too narrow, so it needn't be nearer the real one than the gap without."], "values": {"electron_mass_mₑ": 5.5, "electron_masses_by_direction_mₑ": {"at 24° from a": 2.2, "at 4° from [101]": 11, "normal to the ac plane": "over 50"}, "electron_density_of_states_mass_mₑ": 7.0, "effective_density_of_conduction_states_at_300_K_per_cm3": 4.6e+20, "conduction_bottom_at": "zone-boundary point k = (0.5, 0, 0)", "distance_to_the_next_conduction_band_eV": 0.02, "hole_mass_mₑ": 6.4, "hole_masses_by_direction_mₑ": {"at 7° from [1−10]": 2.8, "at 17° from [110]": 11, "at 8° from the normal to the ab plane": 35}, "hole_density_of_states_mass_mₑ": 8.1, "effective_density_of_valence_states_at_300_K_per_cm3": 5.7e+20, "valence_top_at": "near k = (−0.28, 0.36, 0.05)", "distance_to_the_next_valence_band_eV": 0.11}, "structure": {"cell": {"a": 6.562, "b": 7.585, "c": 12.918, "alpha": 76.83, "beta": 88.07, "gamma": 74.73}, "sites": [["C", "2i", 0.0105, 0.4768, 0.2506], ["C", "2i", 0.0032, 0.6907, 0.067], ["C", "2i", 0.045, 0.3082, 0.4324], ["C", "2i", 0.1334, 0.5466, 0.1586], ["C", "2i", 0.1462, 0.7638, 0.9822], ["C", "2i", 0.2017, 0.5021, 0.7499], ["C", "2i", 0.3013, 0.5742, 0.6561], ["H", "2i", 0.0976, 0.1927, 0.9032], ["H", "2i", 0.1035, 0.3709, 0.9678], ["H", "2i", 0.0539, 0.8627, 0.9146], ["H", "2i", 0.2307, 0.7263, 0.5012], ["H", "2i", 0.2262, 0.423, 0.1313], ["H", "2i", 0.2503, 0.6044, 0.1884], ["H", "2i", 0.2515, 0.6495, 0.9523], ["H", "2i", 0.2453, 0.8353, 0.0143], ["H", "2i", 0.3001, 0.4249, 0.8193], ["H", "2i", 0.2857, 0.3802, 0.3437], ["O", "2i", 0.4913, 0.558, 0.644], ["N", "2i", 0.1278, 0.3832, 0.3425], ["N", "2i", 0.1635, 0.6715, 0.5692], ["Se", "2i", 0.2206, 0.1835, 0.5526], ["I", "2i", 0.0932, 0.9153, 0.3154], ["I", "2i", 0.4468, 0.0107, 0.1898]], "relaxed_in": "r²SCAN+rVV10", "starting_structure": "a measured one from the Crystallography Open Database"}, "ground_state": {"method": "r²SCAN+rVV10", "program": "dft", "energy_above_hull_meV_per_atom": 202, "magnetic_order": "none"}, "notes_on_the_results": {"notes": ["Electrons, whose edge lies at the zone-boundary point k = (0.5, 0, 0): 2.24 mₑ at 24° from a, 11.4 at 4° from [101] and 120 normal to the ac plane, with a harmonic mean of 5.52. Their density-of-states mass, with all bands and valleys, is 6.95 mₑ. At the edge's own wavevector, the next band lies 0.10 eV higher. Among the states within 0.1 eV of the edge, that vertical distance falls to about 0.02 eV."], "on_the_method": {"known_error": "We have no test on crystals of molecules or on bands as narrow as its electrons' and holes', whose masses depend strongly on the functional, and whose real carriers often hop as small polarons."}}, "run_times": {"this_property": ["r²SCAN+rVV10 single point with band energies, 5 runs (46 atoms, 18 k-points): from 16 s (bands at 2 k-points) to 90 s (bands at 320 k-points) on 16 vCPUs, summing to 4.2 min.", "BoltzTraP2, band interpolation and Boltzmann transport (46 atoms, 6 bands, 293 irreducible k-points): 3 s on 4 vCPUs (Intel Xeon).", "Together these used 67 vCPU-minutes."]}}